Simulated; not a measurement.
{"film": "amorphous sp²-bonded BN", "guest": "Ba", "method": "Plane-wave PAW DFT in our DFT code, at Γ, in fixed periodic cells with one added atom of the guest. Many starts were proposed by a learned potential, and r²SCAN found every structure here, with a cutoff of 330 eV, coarse grids and a held total spin. Energies are single points at those structures, with a free spin and the program's search for lower electronic states, in r²SCAN, r²SCAN+rVV10 and PBEsol at 570 eV, and in HSE06 and DD-PBE0 at 510 eV. (The cutoffs are smooth, and the program's warnings quote their upper ends, 10% higher.) Another method may prefer another site, spin or path than r²SCAN's. DD-PBE0 is PBE0 with 1/ε∞ of exact exchange, here 0.27. A full shell with a wide gap was tested for a magnetic state only in r²SCAN. There is no spin–orbit coupling, and no thermal or zero-point term. A cell's highest filled and lowest empty Kohn–Sham levels are given where they lie at the guest, shifted for its images, which can put them outside the gap.", "cells": "The film is modelled by 5 periodic cells, with no surface, which were chosen from 12 for a low energy and a wide gap. Each was built from chosen groups, with no dangling bond, by Wooten, Winer and Weaire's bond switching on our own rough springs, at a chosen 2.1 g/cm³, so its chemistry is assumed, and a deposited film has more defects. The learned potential PET-MAD-S 1.6 then relaxed each, with or without a brief anneal, and kept whichever of 20 or more local disturbances lowered it, and r²SCAN+rVV10 relaxed it to zero stress. This record uses 3 of them.", "check_against_measurements": "We found no measured energy of solution or charge level to check these against. Ten ions' bonds in silica, two silicate glasses and As₂Se₃ were a mean of 3.7% from those in X-ray absorption, and mostly too long, which missed our mark of 3%. The measured ions have compensating charges nearby, which these lack, and six are in a glass of another composition.", "known_errors": "Cells scatter by a median 0.14 eV, and in 10 trials another seed's first search moved the stablest energy by a mean of 0.15 eV (each about 6% of a typical one), and at worst by 0.65 eV. In cells four times as large, 9 energies at charge +1 moved by a mean of 0.02 eV (about 1%), 16 at +2 by 0.10 eV (2%), and 10 at higher charges by 0.25 eV (5%), and at worst by 0.53 eV. About a tenth of charged sites have a potential that is centred away from the guest, and can be further off. VASP's r²SCAN, at the same structures, differed from 21 energies of solution by a mean of 0.04 eV (1.5%). A search twice as hard found a site over 0.1 eV lower for 16 of 81 charges, and ended that much higher for 3. Real films have rarer and deeper sites, and other defects, than a few small cells do, and their density may differ.", "film_alone": {"atoms_in_a_cell": {"B": 66, "N": 66}, "density_g_per_cm3": 2.14, "r²SCAN_permittivity_at_Γ_as_a_median_of_three_cells": {"static": 5.74, "optical": 3.69}, "gap_at_Γ_eV": {"r²SCAN": 2.53, "r²SCAN+rVV10": 2.5, "PBEsol": 1.99, "HSE06": 3.39, "DD-PBE0": 4.33}, "flaws_summed_over_these_cells": {"B with 4 bonds": 2}}, "definitions": "An energy of solution is that of moving one atom from its own crystal (bcc Ba, relaxed in each semilocal method on a dense mesh), or from the vacuum, to the lowest site found in a cell. Any electrons go to or from the middle of that method's gap. A real contact sets another Fermi level, and each eV higher adds the charge × 1 eV, so a negative energy needn't mean that the metal dissolves. A charge is the whole cell's, and needn't be the guest's oxidation state. Its images are corrected by Kumagai and Oba's scheme. Charges from 0 to +2 were tried. A learned potential relaxed over 100 starts in a cell, in its voids and its bonds, and at each charge r²SCAN relaxed the lowest few and some others. The guest replaces no atom, so a slow reaction with the film could end lower. A charge has values only if r²SCAN leaves no loose electron, hole or spin in the film in at least half of the cells, though the film's own bonds may take up or give a pair of electrons. A level under 0 or over the gap lies in a band. Two of the film's atoms count as bonded up to 0.33 Å over their covalent radii's sum, unless both are Si, Ge, B or P and they share two or more N, O or C neighbours. A bond is listed as broken or made only if their distance also changes by over 0.5 Å, and a metal's contacts with metals, Si or Ge aren't listed.", "stablest_charge_at_mid-gap": {"r²SCAN": "0", "r²SCAN+rVV10": "0", "PBEsol": "0", "HSE06": "0", "DD-PBE0": "0"}, "its_mean_energy_of_solution_eV": {"from_its_crystal": {"r²SCAN": -4.16, "r²SCAN+rVV10": -4.46, "PBEsol": -4.23}, "from_the_free_atom": {"r²SCAN": -6.17, "r²SCAN+rVV10": -6.65, "PBEsol": -6.35, "HSE06": -5.87, "DD-PBE0": -5.93}}, "references'_moments_μB": {"an_atom_of_its_crystal": {"r²SCAN": 0.0, "r²SCAN+rVV10": 0.1, "PBEsol": 0.0}}, "mean_charge_levels_over_the_valence_edge_eV": {"r²SCAN": {"+2/0": 0.5}, "r²SCAN+rVV10": {"+2/0": 0.5}, "PBEsol": {"+2/0": 0.21}, "HSE06": {"+2/0": 1.03}, "DD-PBE0": {"+2/0": 1.52}}, "methods_agree_on": {"the_stablest_charge": true, "the_sign_from_its_crystal": true, "the_sign_from_the_free_atom": true}, "by_charge": {"0": {"mean_from_its_crystal_eV": {"r²SCAN": -4.16, "r²SCAN+rVV10": -4.46, "PBEsol": -4.23}, "mean_from_the_free_atom_eV": {"r²SCAN": -6.17, "r²SCAN+rVV10": -6.65, "PBEsol": -6.35, "HSE06": -5.87, "DD-PBE0": -5.93}, "r²SCAN_lowest_sites": {"cell 1": {"from_its_crystal_eV": -5.92, "film's_bonds_changed": {"broken": {"B–N": 9}, "made": {"B–N": 14, "B–B": 1}}, "neighbours_Å": "B 2.99, N 3.01, N 3.03, N 3.10, B 3.13, N 3.14, B 3.17, N 3.34", "guest's_Bader_charge_e": 1.64, "cell's_moment_μB": 0, "atoms_within_3.6_Å_of_the_guest_xyz": "B 1.31 -0.41 -2.66; N 3.00 -0.19 0.08; N 1.76 -2.34 0.79; N -3.07 -0.42 0.00; B -2.70 -0.73 -1.42; N 0.34 -1.30 2.84; B -2.97 1.01 0.46; B 0.97 -2.28 1.99; N 0.14 0.17 -3.17; N 1.38 -1.86 -2.21; B 2.81 -1.62 -0.02; N -1.96 -1.83 -1.94; N -0.54 0.92 3.17; N 2.33 0.55 -2.34; N -2.50 1.41 1.79; B 3.16 0.62 -1.17"}, "cell 2": {"from_its_crystal_eV": -2.79, "film's_bonds_changed": {"broken": {"B–N": 2}, "made": {"B–N": 2, "B–B": 1}}, "neighbours_Å": "N 2.73, B 2.77, N 2.95, N 2.99, B 3.04, N 3.18, N 3.18", "guest's_Bader_charge_e": 1.58, "cell's_moment_μB": 0, "atoms_within_3.6_Å_of_the_guest_xyz": "N -0.34 -2.51 1.02; B -1.32 0.97 2.23; N -1.03 2.19 1.65; N -1.07 0.06 -2.75; N 1.02 -1.24 -2.52; N -2.41 0.02 1.78; B 0.35 -0.04 -3.02; N -0.42 0.32 3.12; N -1.31 2.76 -0.88; N 1.44 2.56 1.22; B -1.90 -1.11 -2.54; B 2.18 1.60 2.01; B 0.16 -2.45 -2.45; B -2.32 -1.37 2.24; N 1.86 -2.97 0.11; B 1.99 2.92 -0.12; B -1.42 3.20 0.59; B 2.48 -1.21 -2.24; B 0.81 -3.29 1.09"}, "cell 3": {"from_its_crystal_eV": -3.76, "film's_bonds_changed": {"broken": {"B–N": 4}, "made": {"B–B": 1, "B–N": 4}}, "neighbours_Å": "N 2.68, N 2.84, N 2.97, N 2.98, N 3.30, N 3.32", "guest's_Bader_charge_e": 1.62, "cell's_moment_μB": 0, "atoms_within_3.6_Å_of_the_guest_xyz": "N -0.69 -2.47 0.77; N 1.51 -2.05 -1.25; N -2.94 -0.17 0.42; N 2.09 2.08 0.40; B 1.80 2.32 -1.06; B -2.71 0.12 1.87; N -1.52 2.40 -1.67; N -1.94 -0.91 2.54; B 0.42 -2.93 1.61; N 2.37 1.38 -1.97; B -1.04 -3.18 -0.50; N 1.81 -2.60 1.28; B -1.92 -2.26 1.72; B 2.72 -1.42 -1.75; B 1.97 -2.94 -0.13; N -0.70 -2.88 -1.95; B -3.47 0.82 -0.46"}}}, "+2": {"mean_from_its_crystal_eV": {"r²SCAN": -2.63, "r²SCAN+rVV10": -2.96, "PBEsol": -2.65}, "mean_from_the_free_atom_eV": {"r²SCAN": -4.64, "r²SCAN+rVV10": -5.15, "PBEsol": -4.77, "HSE06": -4.55, "DD-PBE0": -4.63}, "r²SCAN_lowest_sites": {"cell 1": {"from_its_crystal_eV": -2.17, "charge_correction_in_that_eV": 1.42, "film's_bonds_changed": {"made": {"B–N": 1}}, "neighbours_Å": "N 2.86, N 2.90, N 2.98, N 3.02, N 3.18, N 3.22, B 3.24, B 3.25, N 3.37", "guest's_Bader_charge_e": 1.63, "cell's_moment_μB": 0, "atoms_within_3.6_Å_of_the_guest_xyz": "N 1.99 0.52 -1.99; N 0.81 2.78 -0.01; N -0.16 1.98 -2.22; N -0.54 2.26 1.93; N -2.57 0.92 1.62; N -3.13 -0.74 0.03; B 3.03 0.55 -0.99; B -2.08 -0.12 2.48; B -3.16 0.65 0.34; B -1.92 2.19 1.54; B 0.09 3.10 -1.27; N 1.97 -1.99 -1.87; B 1.22 1.53 -2.74; B -3.00 -1.09 -1.35; N -2.16 -2.20 -1.66; N -1.01 0.28 3.38; B 2.19 -0.79 -2.73; B 0.28 3.31 1.35; N 3.20 1.63 -0.06; B 2.30 2.76 0.12"}, "cell 2": {"from_its_crystal_eV": -3.03, "charge_correction_in_that_eV": 1.14, "film's_bonds_changed": {"broken": {"B–N": 2}, "made": {"B–N": 2}}, "neighbours_Å": "N 2.58, N 2.85, B 2.86, N 2.91, N 3.06, N 3.10, B 3.30, N 3.31, B 3.54", "guest's_Bader_charge_e": 1.58, "cell's_moment_μB": 0, "atoms_within_3.6_Å_of_the_guest_xyz": "N -0.66 -2.32 0.92; N 0.73 -0.87 -2.62; B -1.63 1.18 2.04; N -0.65 0.48 2.80; N -1.35 0.45 -2.70; B 0.05 0.34 -3.04; N 1.55 -2.69 0.03; N -1.37 2.49 1.58; B 0.50 -3.08 1.00; N -2.78 0.32 1.69; B 1.87 1.91 1.94; B -0.14 -2.07 -2.58; N 1.08 2.89 1.19; B 2.20 -0.85 -2.33; B -2.19 -0.73 -2.56; N 3.01 1.37 1.21; B 3.46 0.15 0.72; B 1.65 -2.85 -1.36; B -2.68 -1.09 2.13"}, "cell 3": {"from_its_crystal_eV": -2.69, "charge_correction_in_that_eV": 1.54, "film's_bonds_changed": {"broken": {"B–N": 1}, "made": {"B–N": 3}}, "neighbours_Å": "N 2.73, N 2.86, N 3.00, B 3.02, N 3.04, N 3.10, N 3.12", "guest's_Bader_charge_e": 1.63, "cell's_moment_μB": 0, "atoms_within_3.6_Å_of_the_guest_xyz": "N -0.62 -2.57 0.64; N 1.46 -2.05 -1.36; N 1.94 2.19 0.68; B 1.75 2.33 -0.80; N -1.42 2.25 -1.47; N -3.03 -0.37 0.53; N -1.72 -0.96 2.43; N 2.32 1.33 -1.65; B -1.78 -2.16 1.49; B -2.64 0.06 1.89; B 0.56 -3.07 1.36; N 1.92 -2.65 1.10; B -1.11 -3.24 -0.64; B 2.69 -1.43 -1.83; B 3.39 0.68 -0.87; B -3.50 0.62 -0.39; B 2.07 -2.91 -0.32"}}}}, "charges_with_no_value": {"+1": "In r²SCAN much of the spin lies in the film, away from the guest, in most or all of the cells."}, "doubts": ["Some of these results are doubtful; see the notes after them."], "notes_on_the_results": {"doubts": ["No lower charge than the stablest was tried.", "At charge 0 in cell 1, the guest binds to or undoes a flaw of the cell's own (B with 4 bonds), which may hold some of the charge, and may be rarer in a real film.", "At charge 0 in cell 2, the film ends 2.57 eV lower in r²SCAN once the guest is taken out again, and that gain isn't counted.", "At charge 0 in cell 3, the film ends 1.56 eV lower in r²SCAN once the guest is taken out again, and that gain isn't counted.", "At charge 0, the cells' sites rank quite differently in PBEsol than in r²SCAN, so the mean there is probably too high, and its levels unsure.", "At charge +2 in cell 2, the film ends 2.57 eV lower in r²SCAN once the guest is taken out again, and that gain isn't counted.", "At charge +2 in cell 3, a site that was lower only by the film's own settling was passed over.", "At charge +2 in cell 3, the film ends 0.98 eV lower in r²SCAN once the guest is taken out again, and that gain isn't counted."]}, "run_times": ["the guest's starting places, by geometry alone, 3 runs: 16 to 17 s each on 4 vCPUs (AMD EPYC 9755).", "relaxations with a learned potential, and not DFT, 18 runs (133 atoms): 4 to 35 s each on one shared H100.", "relaxations at each charge, in r²SCAN at the searches' cutoff, in our DFT code, 3 runs (133 atoms): 56 to 144 s each on one H100.", "single points in r²SCAN, then r²SCAN+rVV10, then PBEsol, with the search for lower states, in our DFT code, 9 runs (132 to 133 atoms): 33 to 113 s each on 8 vCPUs (AMD EPYC, AMD EPYC 9755).", "single points in HSE06, then DD-PBE0, with the search for lower states, in our DFT code, 3 runs (132 atoms): 12 to 15 s each on one H200.", "relaxations at each charge, in r²SCAN at the searches' cutoff, in our DFT code, 3 runs (133 atoms): 104 to 366 s each on 4 vCPUs (AMD EPYC 9755).", "relaxations of the film with the guest taken out, in r²SCAN at the searches' cutoff, in our DFT code, 7 runs (132 atoms): 71 to 762 s each on 4 vCPUs (AMD EPYC 9755).", "single points in r²SCAN, with the search for lower states, in our DFT code, 7 runs (132 atoms): 39 to 95 s each on 8 vCPUs (AMD EPYC 9755).", "single points in HSE06, then DD-PBE0, with the search for lower states, in our DFT code, 6 runs (133 atoms): 13 to 33 s each on one H100.", "the free atom in r²SCAN, in our DFT code (1 atoms): 441 s on 8 vCPUs (AMD EPYC).", "the free atom in r²SCAN+rVV10, in our DFT code (1 atoms): 303 s on 8 vCPUs (AMD EPYC).", "the free atom in PBEsol, in our DFT code (1 atoms): 15 s on 8 vCPUs (AMD EPYC).", "the free atom in HSE06, in our DFT code (1 atoms): 33 s on 8 vCPUs (AMD EPYC).", "the free atom in DD-PBE0, in our DFT code (1 atoms): 54 s on 8 vCPUs (AMD EPYC 9755).", "the guest's own crystal, relaxed in r²SCAN, in our DFT code (1 atoms): 53 s on 8 vCPUs (AMD EPYC).", "the guest's own crystal, relaxed in r²SCAN+rVV10, in our DFT code (1 atoms): 241 s on 8 vCPUs (AMD EPYC).", "the guest's own crystal, relaxed in PBEsol, in our DFT code (1 atoms): 17 s on 8 vCPUs (AMD EPYC)."]}